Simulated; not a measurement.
{"formula": "SbCl3F2", "space_group": "I-4", "property": "effective masses", "method": {"name": "r²SCAN+rVV10 without spin–orbit coupling or phonons, as the bare bands' conductivity masses, averaged over each edge's carriers at 300 K", "program": "The DFT code and BoltzTraP2 26.3.1"}, "notes": ["A carrier's mass is the harmonic mean over directions.", "The distance to the next band is the least at one k-point, among the states within 0.1 eV of the edge.", "A density-of-states mass gives the effective density of states at 300 K, and can lie under the conductivity mass where a band isn't parabolic.", "Values are capped at 50 mₑ. A heavier mass is only rough, and the interpolation's noise can make it far too light.", "Coordinates of k are in the reciprocal axes of the conventional cell.", "The remaining notes are on the crystal's structure and ground state.", "In a crystal of molecules, the gap in r²SCAN+rVV10 was typically 35 to 45% narrower than by G₀W₀ in our tests."], "caution": "Some of these results are doubtful; see the notes after them.", "values": {"electron_mass_mₑ": 0.76, "electron_masses_by_direction_mₑ": {"in the ab plane": 0.98, "along c": 0.53}, "electron_density_of_states_mass_mₑ": 0.75, "effective_density_of_conduction_states_at_300_K_per_cm3": 1.6e+19, "conduction_bottom_at": "Γ", "distance_to_the_next_conduction_band_eV": 0.93, "hole_mass_mₑ": 48, "hole_masses_by_direction_mₑ": {"in the ab plane": 40, "along c": "over 50"}, "hole_density_of_states_mass_mₑ": 12, "effective_density_of_valence_states_at_300_K_per_cm3": 1e+21, "valence_top_at": "zone-boundary point k = (1, 0, 0)", "distance_to_the_next_valence_band_eV": 0.01}, "structure": {"cell": {"a": 12.787, "c": 7}, "sites": [["Sb", "8g", 0.0459, 0.2234, 0.0198], ["Cl", "8g", 0.04, 0.1838, 0.3403], ["Cl", "8g", 0.0649, 0.635, 0.0166], ["Cl", "8g", 0.1941, 0.7049, 0.4908], ["F", "8g", 0.0394, 0.2056, 0.7536], ["F", "8g", 0.0798, 0.8786, 0.0037]], "relaxed_in": "r²SCAN+rVV10", "starting_structure": "a measured one from the Crystallography Open Database"}, "ground_state": {"method": "r²SCAN+rVV10", "program": "dft", "energy_above_hull_meV_per_atom": 0, "magnetic_order": "none"}, "notes_on_the_results": {"notes": ["Holes, whose edge lies at the zone-boundary point k = (1, 0, 0): 40.5 mₑ in the ab plane and 75 along c, with a harmonic mean of 47.8. Their density-of-states mass, with all bands and valleys, is 12.0 mₑ. At the edge's own wavevector, the next band lies 0.14 eV lower. Among the states within 0.1 eV of the edge, that vertical distance falls to about 0.01 eV.", "The remaining notes are on the crystal's structure and ground state.", "Its volume ends 8% smaller and its cell's c ends 8% shorter than in the measured structure from which it began. The calculation leaves out thermal and zero-point expansion."], "on_the_method": {"known_error": "We have no test on crystals of molecules or on bands as narrow as its holes', whose masses depend strongly on the functional, and whose real carriers often hop as small polarons."}}, "run_times": {"this_property": ["r²SCAN+rVV10 single point with band energies, 5 runs (24 atoms, 24 k-points): from 18 s (bands at 18 k-points) to 2.0 min (bands at 320 k-points) on 16 vCPUs, summing to 4.3 min.", "BoltzTraP2, band interpolation and Boltzmann transport (24 atoms, 13 bands, 134 irreducible k-points): 5 s on 4 vCPUs (Intel Xeon).", "Together these used 69 vCPU-minutes."]}}